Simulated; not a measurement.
{"formula": "MgCdS2", "space_group": "P-4m2", "property": "Bader charges", "method": {"name": "r²SCAN, with Bader's analysis of the density", "program": "our DFT code", "known_error": "In our tests on over 100 crystals, our DFT code's and VASP's mean charges of an element differed by 0.01 e in the median, and by about 0.3 e at most, in perchlorates, where our DFT code's match a calculation with all the electrons."}, "notes": ["A Bader charge is not an oxidation state: in a salt it's usually smaller, and in an alloy it also counts how the atoms share the space.", "Our own script averages the atoms' charges, and gives any maximum of the density on a bond between two like atoms of a non-metal or metalloid to those atoms.", "The remaining notes are on the crystal's structure and ground state.", "The gap in r²SCAN is typically 20 to 30% too narrow, by our tests."], "caution": "The crystal's structure or ground state is in some doubt; see the notes after the results.", "values": {"mean_charges_e": {"Mg": 1.68, "Cd": 0.93, "S": -1.3}, "mean_basin_volumes_Å3": {"Mg": 6.4, "Cd": 20.6, "S": 34.5}}, "structure": {"cell": {"a": 4.086, "c": 5.744}, "sites": [["Mg", "1a", 0, 0, 0], ["Cd", "1c", 0.5, 0.5, 0.5], ["S", "2g", 0, 0.5, 0.2366]], "relaxed_in": "r²SCAN", "starting_structure": "a calculated one from the Alexandria database"}, "ground_state": {"method": "r²SCAN", "program": "our DFT code", "energy_above_hull_meV_per_atom": 17, "magnetic_order": "none"}, "notes_on_the_results": {"notes": ["The remaining notes are on the crystal's structure and ground state.", "Learned potentials relaxed some other structures of this formula and put them higher, and DFT didn't calculate them, so one may still be lower."]}, "run_times": {"this_property": ["Our DFT code, r²SCAN single point with Bader charges (4 atoms, 392 k-points): 3 s on 4 vCPUs (AMD EPYC)."]}}